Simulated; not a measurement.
{"formula": "MgRu2Si2", "space_group": "P4/mbm", "property": "Bader charges", "method": {"name": "r²SCAN, with Bader's analysis of the density", "program": "our DFT code", "known_error": "In our tests on over 100 crystals, our DFT code's and VASP's mean charges of an element differed by 0.01 e in the median, and by about 0.3 e at most, in perchlorates, where our DFT code's match a calculation with all the electrons."}, "notes": ["A Bader charge is not an oxidation state: in a salt it's usually smaller, and in an alloy it also counts how the atoms share the space.", "Our own script averages the atoms' charges, and gives any maximum of the density on a bond between two like atoms of a non-metal or metalloid to those atoms.", "Electrons between the atoms, as in an electride, count as an atom's unless the density has a maximum there."], "values": {"mean_charges_e": {"Mg": 1.61, "Ru": -1.13, "Si": 0.32}, "mean_basin_volumes_Å3": {"Mg": 5.5, "Ru": 19.3, "Si": 12.4}}, "structure": {"cell": {"a": 6.959, "c": 2.84}, "sites": [["Mg", "2a", 0, 0, 0], ["Ru", "4h", 0.1549, 0.6549, 0.5], ["Si", "4g", 0.3631, 0.8631, 0]], "relaxed_in": "r²SCAN", "starting_structure": "a calculated one from the Open Quantum Materials Database"}, "ground_state": {"method": "r²SCAN", "program": "our DFT code", "energy_above_hull_meV_per_atom": 32, "magnetic_order": "none"}, "run_times": {"this_property": ["Our DFT code, r²SCAN single point with Bader charges (10 atoms, 600 k-points): 23 s on 4 vCPUs (AMD EPYC)."]}}